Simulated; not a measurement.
{"formula": "TiPt5Ga", "space_group": "P4/mmm", "property": "plasma frequency and Fermi velocity", "method": {"name": "r²SCAN", "program": "The DFT code and BoltzTraP2 26.3.1", "known_error": "In our tests on 28 metals, its plasma frequencies missed the measured ones by 13% in the median and were mostly too high, most of all in the magnets Fe and FeSn, at 1.7 and 2.6 times the measured."}, "notes": ["BoltzTraP2 interpolated the bands from 7788 irreducible k-points. The sums over the Fermi surface are at 300 K, without spin–orbit coupling. The plasma frequency is Drude's, unscreened. All electrons are taken to have one mean free path λ, which isn't calculated. Correlations that make electrons heavier are left out."], "values": {"plasma_frequency_eV": 4.08, "rms_fermi_velocity_1e5_m_per_s": 5.31, "resistivity_times_mean_free_path_1e-16_ohm_m2": 18.9, "lowest_plasma_frequency_eV": 3.02, "highest_plasma_frequency_eV": 4.51, "resistivity_times_mean_free_path_along_best_axis_1e-16_ohm_m2": 15.6, "resistivity_times_mean_free_path_along_worst_axis_1e-16_ohm_m2": 33.5}, "structure": {"cell": {"a": 3.937, "c": 7.083}, "sites": [["Ti", "1a", 0, 0, 0], ["Pt", "1c", 0.5, 0.5, 0], ["Pt", "4i", 0, 0.5, 0.2721], ["Ga", "1d", 0.5, 0.5, 0.5]], "relaxed_in": "r²SCAN", "starting_structure": "a calculated one from the Alexandria database"}, "ground_state": {"method": "r²SCAN", "program": "dft", "energy_above_hull_meV_per_atom": 0, "magnetic_order": "none"}, "notes_on_the_results": {"notes": ["The plasma frequency is 4.51 eV in the ab plane and 3.02 along c, with a root mean square of 4.08. On their own k-mesh, these sums have 0.35 states per eV and atom at the Fermi level.", "The resistivity times λ is 15.6 × 10⁻¹⁶ Ω m² in the ab plane and 33.5 along c, with a harmonic mean of 18.9."]}, "run_times": {"this_property": ["r²SCAN single point with band energies, 2 runs (7 atoms, 392 k-points): 14 s (bands at 75 k-points) and 15 s (bands at 192 k-points) on 4 vCPUs (AMD EPYC).", "r²SCAN single point with band energies, 15 runs (7 atoms, 392 k-points): from 6 s (bands at 320 k-points) to 20 s (bands at 1,298 k-points) on 16 vCPUs (AMD EPYC), summing to 3.7 min.", "BoltzTraP2, band interpolation and Boltzmann transport, 5 runs (7 atoms, 5 bands): from 9 s (75 irreducible k-points) to 92 s (2,856 irreducible k-points) on 4 vCPUs (AMD EPYC), summing to 2.3 min.", "BoltzTraP2, band interpolation and Boltzmann transport (7 atoms, 5 bands, 7,788 irreducible k-points): 5.2 min on 32 vCPUs (Intel Xeon).", "Together these used 4.0 vCPU-hours."]}}